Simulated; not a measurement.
{"formula": "MnVO4", "space_group": "Imma", "property": "lattice thermal conductivity", "of": {"temperature_K": 300}, "method": {"name": "the phonons' Boltzmann equation with three-phonon, four-phonon and isotope scattering but none by spins, and wave-like tunnelling between branches, on forces from r²SCAN+U", "program": "The DFT code, phono3py 4.13 and FourPhonon 1.3, with our own scripts for the force constants", "known_error": "In our test of r²SCAN near 300 K on 44 crystals that are bonded in three dimensions, it lay typically 13% above single crystals' measured values and 50% above polycrystals', and one in ten was off by a factor of 2. None of those was a metal or a magnet, or held hydrogen."}, "notes": ["The conductivity is a mean over directions, for the perfect lattice as it is at 0 K, whether or not that survives to this temperature.", "The force constants were fitted to the forces in 58 randomly displaced supercells, with Born charges found by perturbation theory with PBEsol+U, on the crystal as relaxed in that, with a U of 3.9 eV on Mn and 2.4 eV on V.", "The strongest bonds set the cubic forces' share, which says little of a loosely held atom.", "The carriers' medians are weighted by the heat that each mode carries, and that of the free path needn't be the product of the other two. These medians follow whichever modes still carry the heat, so more scattering can raise them.", "The carriers' speed along a direction is only its part that way, and the figures that name no direction are of the mean.", "Branches are counted from the lowest at each wavevector.", "The phonons' mesh has 686 wavevectors, and a listed mode's share of the heat is that of all its equivalent wavevectors together. The modes nearest Γ also stand for the longer waves that the mesh misses, so their shares, and those of the lowest frequencies, depend on the mesh.", "Tunnelling between branches is in the conductivity, and is left out of the shares of the heat and of the medians.", "The crystal is taken as perfectly ordered, and any mixing of its elements on one kind of site, as in a solid solution, would usually lower the conductivity, and greatly if their masses differ widely.", "An element's sites are numbered in the order in which the structure lists them.", "The heat capacity and the diffusivity too are the vibrations' alone.", "Wavevectors q are in the reciprocal axes of the conventional cell.", "The remaining notes are on the crystal's structure and ground state.", "In our tests on oxides, the gap in r²SCAN with a U missed measured ones by 0.5 eV on average, and was about as often too wide as too narrow.", "r²SCAN+U can choose the wrong magnetic order, or give one to a crystal that really has none."], "structure": {"cell": {"a": 5.784, "b": 6.201, "c": 7.059}, "sites": [["Mn", "4c", 0.25, 0.25, 0.25], ["V", "4e", 0, 0.25, 0.7086], ["O", "8h", 0, 0.0487, 0.2395], ["O", "8i", 0.2338, 0.25, 0.5681]], "relaxed_in": "r²SCAN+U (U = 1.7 eV on Mn and 1 eV on V)", "starting_structure": "a calculated one from the Materials Project"}, "values": {"conductivity_W_per_m_K": 12, "conductivity_by_axis_W_per_m_K": {"a": 18, "b": 15, "c": 4.6}, "isotopically_pure_conductivity_W_per_m_K": 13, "conductivity_in_100_nm_grains_W_per_m_K": 8.5, "conductivity_by_axis_within_one_100_nm_grain_W_per_m_K": {"a": 13, "b": 9.5, "c": 2.9}, "frequency_below_which_heat_is_carried_in_100_nm_grains_cm-1": {"50%": 135, "90%": 372}, "percent_of_heat_by_the_lowest_three_branches_in_100_nm_grains": 54, "lattice_thermal_diffusivity_mm2_per_s": 4.4, "isochoric_heat_capacity_MJ_per_m3_K": 2.84, "heat_carriers": {"median_free_path_nm": 29, "median_speed_km_per_s": 3.8, "median_lifetime_ps": 6.7, "percent_of_heat_capacity_that_carries_half_the_heat": 1.3}, "heat_carriers_along_the_best_direction": {"median_speed_km_per_s": 3.4, "median_lifetime_ps": 5.4, "percent_of_heat_capacity_that_carries_half_the_heat": 1.2}, "heat_carriers_along_the_worst_direction": {"median_speed_km_per_s": 2.6, "median_lifetime_ps": 7.9, "percent_of_heat_capacity_that_carries_half_the_heat": 0.38}, "frequency_below_which_heat_is_carried_cm-1": {"50%": 106, "90%": 295}, "percent_of_heat_by_frequency_cm-1": {"0 to 50": 20, "50 to 100": 27, "100 to 150": 22, "150 to 200": 12, "200 to 250": 6, "250 to 300": 3, "300 to 350": 2, "350 to 400": 2, "400 to 450": 1, "over 450": 4}, "percent_of_heat_by_branch": {"1": 22, "2": 23, "3": 22, "4": 5, "5": 6, "6": 1, "7 to 36": 21}, "modes_that_carry_the_most_heat": [{"branch": 3, "at": "q = (0, 1/7, 1/7)", "equivalent_wavevectors": 4, "frequency_cm-1": 75, "speed_km_per_s": 8.8, "lifetime_ps": 17, "percent_of_heat": 3.2}, {"branch": 2, "at": "q = (1/7, 0, 1/7)", "equivalent_wavevectors": 4, "frequency_cm-1": 46, "speed_km_per_s": 4.8, "lifetime_ps": 50, "percent_of_heat": 3.0}, {"branch": 3, "at": "q = (1/7, 1/7, 1/7)", "equivalent_wavevectors": 8, "frequency_cm-1": 106, "speed_km_per_s": 8.6, "lifetime_ps": 8.6, "percent_of_heat": 2.8}, {"branch": 2, "at": "q = (0, 1/7, 0)", "equivalent_wavevectors": 2, "frequency_cm-1": 40, "speed_km_per_s": 5.1, "lifetime_ps": 62, "percent_of_heat": 2.5}, {"branch": 3, "at": "q = (0, 1/7, 0)", "equivalent_wavevectors": 2, "frequency_cm-1": 73, "speed_km_per_s": 9.2, "lifetime_ps": 18, "percent_of_heat": 2.3}, {"branch": 2, "at": "q = (1/7, 0, 0)", "equivalent_wavevectors": 2, "frequency_cm-1": 42, "speed_km_per_s": 5.2, "lifetime_ps": 51, "percent_of_heat": 2.2}, {"branch": 1, "at": "q = (0, 0, 1/7)", "equivalent_wavevectors": 2, "frequency_cm-1": 18, "speed_km_per_s": 2.6, "lifetime_ps": 250, "percent_of_heat": 2.2}, {"branch": 3, "at": "q = (1/7, 1/7, 0)", "equivalent_wavevectors": 4, "frequency_cm-1": 104, "speed_km_per_s": 8.8, "lifetime_ps": 11, "percent_of_heat": 2.2}], "heat_capacity_weighted_anharmonic_linewidth_percent_of_frequency": 1.8, "cubic_forces_at_classical_thermal_displacements_percent_of_harmonic": 14, "four_phonon_percent_of_heat_carrying_phonons_scattering": 10, "tunnelling_percent_of_conductivity": 4}, "ground_state": {"method": "r²SCAN+U", "program": "dft", "energy_above_hull_meV_per_atom": 5, "magnetic_order": "antiferromagnetic"}, "notes_on_the_results": {"notes": ["The forces are those of the antiferromagnetic state that was calculated, at 0 K. Its spins or orbitals then have less symmetry than the crystal, so the fit averages the force constants over their domains, and misses the harmonic forces by 0.6%. Heat that the spins carry is left out, and so is their scattering of phonons. That scattering would lower the lattice's part, above all where the spins are disordered. In our test at 300 K, MnF₂, MnO and MnTe, and NiO and Fe₂O₃ with a U, came out at 0.7 to 1.4 times their measured conductivities, but Cr₂O₃ at 3.4 times.", "The conductivity would be 12% higher without four-phonon scattering, and 2% lower in the relaxation-time approximation.", "Our own correction for the longest sound waves, which phono3py's mesh samples poorly, gives 12% of the conductivity.", "The grains' walls are taken to scatter every phonon. The conductivity in grains includes 0.47 W/(m K) of tunnelling, which was calculated again with the walls' scattering added to the modes' widths. The values by axis within one grain include tunnelling.", "Tunnelling isn't calculated again for the mean values without four-phonon scattering and with one isotope of each element, but is held at 0.47 W/(m K).", "By the fitted force constants, the lowest optical mode at Γ is 81 cm⁻¹, with 52% of its kinetic energy on Mn, 30% on O (29% on O2) and 18% on V; and the lowest mode of the waves that double the cell, at the zone-boundary point q = (0, 0, 1), is 83 cm⁻¹, with 41% of its kinetic energy on V, 38% on Mn and 20% on O (11% on O1). A mode can be low because its atoms are heavy, so these shares needn't show which atom is held most loosely.", "A separate calculation of its harmonic spectrum, by frozen waves, found no imaginary mode at its own wavevectors."]}, "run_times": {"this_property": ["Drawing of randomly displaced supercells: 3 s on 4 vCPUs (Intel Xeon).", "r²SCAN+U single point, 62 runs (spin-polarised): from 27 s (72 atoms, 2×2×2 k-mesh) to 3.3 min (120 atoms, 18 k-points) on 16 vCPUs, summing to 64 min.", "PBEsol+U single point, 4 runs (24 atoms, spin-polarised): from 10 s (24 k-points, light settings) to 17 s (32 k-points) on 4 vCPUs (AMD EPYC), summing to 50 s.", "PBEsol+U single point (24 atoms, 144 k-points, spin-polarised): 16 s on 16 vCPUs (AMD EPYC).", "PBEsol+U search for the lowest filling of the orbitals, 2 runs (24 atoms, 15 k-points, spin-polarised, light settings): 6 s each on 4 vCPUs (AMD EPYC).", "PBEsol+U relaxation (24 atoms, 32 k-points, spin-polarised, 6 steps): 23 s on 16 vCPUs (AMD EPYC).", "PBEsol+U single point with band energies, 2 runs (24 atoms, 144 k-points, spin-polarised): 13 s (bands at 10 k-points) and 24 s (bands at 87 k-points) on 16 vCPUs (AMD EPYC).", "PBEsol+U DFPT permittivity and Born charges with their ground state (24 atoms, 64 k-points, further k-points of its own for the field's response, spin-polarised): 90 s on 16 vCPUs (AMD EPYC).", "phono3py and FourPhonon, phonon Boltzmann transport with three-phonon scattering and randomly sampled four-phonon processes, after a fit of force constants to given forces (12 atoms, 686 three-phonon q-points): 4.1 min on 16 vCPUs (AMD EPYC).", "Together these used 19 vCPU-hours."]}}